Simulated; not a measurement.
{"formula": "Fe3(P2O7)2", "space_group": "P1", "property": "electric field gradients and quadrupole couplings", "method": {"name": "r²SCAN+U (U = 2.5 eV on Fe)", "program": "dft", "known_error": "In our tests on 74 crystals, none a known magnet or with a U, 83 quadrupole couplings lay typically 10% from the measured ones, but small ones can be far off, and in four salts with nearly degenerate d orbitals Fe's Mössbauer splittings were mostly 1.6 to 3 times too large."}, "notes": ["The gradients are for atoms at rest. Vzz is the tensor's principal value of largest size. A coupling is the size of eQVzz/h, for the isotope's tabulated quadrupole moment Q (Stone, IAEA, INDC(NDS)-0833, 2021). A site's number counts its element's sites in the structure's order.", "The gradients are those of the magnetic state, whose order, uneven filling of the orbitals or slight distortion can give a site a gradient or an asymmetry that the structure's symmetry forbids. Where it makes a site's atoms differ, the largest is given. An NQR line leaves out the hyperfine field of that order, which would split it.", "The remaining notes are on the crystal's structure and ground state.", "In our tests on oxides, the gap in r²SCAN with a U missed measured ones by 0.5 eV on average, and was about as often too wide as too narrow.", "r²SCAN+U can choose the wrong magnetic order, or give one to a crystal that really has none."], "caution": "The crystal's structure or ground state is in some doubt; see the notes after the results.", "structure": {"cell": {"a": 5.681, "b": 6.848, "c": 7.592, "alpha": 81.96, "beta": 76.3, "gamma": 75.02}, "sites": [["Fe", "1a", 0, 0, 0], ["Fe", "1a", 0.1311, 0.5567, 0.2831], ["Fe", "1a", 0.4815, 0.9484, 0.6693], ["P", "1a", 0.0339, 0.8066, 0.6539], ["P", "1a", 0.4548, 0.1847, 0.0183], ["P", "1a", 0.5825, 0.7952, 0.2574], ["P", "1a", 0.8662, 0.1773, 0.427], ["O", "1a", 0.0447, 0.0299, 0.5552], ["O", "1a", 0.1197, 0.6518, 0.518], ["O", "1a", 0.2055, 0.7977, 0.7858], ["O", "1a", 0.2849, 0.3756, 0.0931], ["O", "1a", 0.3276, 0.097, 0.898], ["O", "1a", 0.4301, 0.6762, 0.1968], ["O", "1a", 0.479, 0.0268, 0.1939], ["O", "1a", 0.5579, 0.7917, 0.4602], ["O", "1a", 0.5995, 0.1749, 0.5292], ["O", "1a", 0.7155, 0.1961, 0.9228], ["O", "1a", 0.7694, 0.814, 0.7617], ["O", "1a", 0.864, 0.7367, 0.1642], ["O", "1a", 0.9229, 0.382, 0.4213], ["O", "1a", 0.9404, 0.0867, 0.2494]], "relaxed_in": "r²SCAN+U (U = 2.5 eV on Fe)", "starting_structure": "a calculated one from the Alexandria database"}, "values": {"sites": {"Fe1": {"Vzz_1e21_V_per_m2": 20.1, "asymmetry": 0.28}, "Fe2": {"Vzz_1e21_V_per_m2": 7.73, "asymmetry": 0.19}, "Fe3": {"Vzz_1e21_V_per_m2": 5.29, "asymmetry": 0.11}, "P1": {"Vzz_1e21_V_per_m2": 5.51, "asymmetry": 0.34}, "P2": {"Vzz_1e21_V_per_m2": 6.21, "asymmetry": 0.59}, "P3": {"Vzz_1e21_V_per_m2": 5.22, "asymmetry": 0.58}, "P4": {"Vzz_1e21_V_per_m2": 6.39, "asymmetry": 0.1}, "O1": {"Vzz_1e21_V_per_m2": 12.3, "asymmetry": 0.72, "Vzz_axis": "at 23° to its shortest bond (to P)", "isotope": "17O", "quadrupole_coupling_size_MHz": 7.59, "highest_NQR_line_MHz": 2.1}, "O2": {"Vzz_1e21_V_per_m2": 10.5, "asymmetry": 0.44, "Vzz_axis": "towards a neighbouring P", "isotope": "17O", "quadrupole_coupling_size_MHz": 6.48, "highest_NQR_line_MHz": 1.88}, "O3": {"Vzz_1e21_V_per_m2": 8.2, "asymmetry": 0.47, "Vzz_axis": "at 12° to its shortest bond (to P)", "isotope": "17O", "quadrupole_coupling_size_MHz": 5.08, "highest_NQR_line_MHz": 1.46}, "O4": {"Vzz_1e21_V_per_m2": 10.6, "asymmetry": 0.29, "Vzz_axis": "towards a neighbouring P", "isotope": "17O", "quadrupole_coupling_size_MHz": 6.54, "highest_NQR_line_MHz": 1.93}, "O5": {"Vzz_1e21_V_per_m2": 9.36, "asymmetry": 0.43, "Vzz_axis": "towards a neighbouring P", "isotope": "17O", "quadrupole_coupling_size_MHz": 5.79, "highest_NQR_line_MHz": 1.68}, "O6": {"Vzz_1e21_V_per_m2": 10.1, "asymmetry": 0.15, "Vzz_axis": "towards a neighbouring P", "isotope": "17O", "quadrupole_coupling_size_MHz": 6.22, "highest_NQR_line_MHz": 1.86}, "O7": {"Vzz_1e21_V_per_m2": 14.3, "asymmetry": 0.33, "Vzz_axis": "at 17° to its shortest bond (to P)", "isotope": "17O", "quadrupole_coupling_size_MHz": 8.87, "highest_NQR_line_MHz": 2.61}, "O8": {"Vzz_1e21_V_per_m2": 10.4, "asymmetry": 0.14, "Vzz_axis": "towards a neighbouring P", "isotope": "17O", "quadrupole_coupling_size_MHz": 6.46, "highest_NQR_line_MHz": 1.93}, "O9": {"Vzz_1e21_V_per_m2": 9.65, "asymmetry": 0.47, "Vzz_axis": "at 13° to its shortest bond (to P)", "isotope": "17O", "quadrupole_coupling_size_MHz": 5.97, "highest_NQR_line_MHz": 1.72}, "O10": {"Vzz_1e21_V_per_m2": 8.88, "asymmetry": 0.4, "Vzz_axis": "at 13° to its shortest bond (to P)", "isotope": "17O", "quadrupole_coupling_size_MHz": 5.49, "highest_NQR_line_MHz": 1.6}, "O11": {"Vzz_1e21_V_per_m2": 8.73, "asymmetry": 0.63, "Vzz_axis": "at 13° to its shortest bond (to P)", "isotope": "17O", "quadrupole_coupling_size_MHz": 5.4, "highest_NQR_line_MHz": 1.52}, "O12": {"Vzz_1e21_V_per_m2": 9.76, "asymmetry": 0.76, "Vzz_axis": "towards a neighbouring P", "isotope": "17O", "quadrupole_coupling_size_MHz": 6.04, "highest_NQR_line_MHz": 1.66}, "O13": {"Vzz_1e21_V_per_m2": 9.88, "asymmetry": 0.21, "Vzz_axis": "at 13° to its shortest bond (to P)", "isotope": "17O", "quadrupole_coupling_size_MHz": 6.11, "highest_NQR_line_MHz": 1.82}, "O14": {"Vzz_1e21_V_per_m2": 9.9, "asymmetry": 0.18, "Vzz_axis": "towards a neighbouring P", "isotope": "17O", "quadrupole_coupling_size_MHz": 6.13, "highest_NQR_line_MHz": 1.83}}}, "ground_state": {"method": "r²SCAN+U", "program": "dft", "energy_above_hull_meV_per_atom": 70, "magnetic_order": "ferrimagnetic", "kind_of_order_is_decided_in_this_method": false}, "notes_on_the_results": {"notes": ["By Löwdin's projections, O1's p orbital along the axis of Vzz holds 1.49 electrons, and the two across it 1.81 each on average; O4's p orbital along the axis of Vzz holds 1.57 electrons, and the two across it 1.79 each on average; O7's p orbital along the axis of Vzz holds 1.48 electrons, and the two across it 1.82 each on average. These counts move charge from anions to cations, so they compare only between sites with like neighbours, and to about 0.03 electron. In our tests such counts followed large changes of a gradient, but not always those of about 10%.", "The remaining notes are on the crystal's structure and ground state.", "The crystal lies 70 meV per atom above another structure of this formula, one from the Materials Project in space group Pnma.", "The magnetic order is undecided, since the lowest states are too close to rank with confidence.", "The electrons with a U may settle in several states, and this is the lowest that a search found in this cell."]}, "run_times": {"this_property": ["r²SCAN+U single point with electric field gradients (21 atoms, 160 k-points, spin-polarised): 2.1 min on 16 vCPUs (AMD EPYC).", "r²SCAN+U single point (21 atoms, 160 k-points, spin-polarised): 2.4 min on 16 vCPUs (AMD EPYC).", "Together these used 71 vCPU-minutes."]}}